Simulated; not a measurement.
{"material": "amorphous SiO₂/largely crystalline HfO₂ with an oxide layer of 50% Mg and 50% Th", "family": "dipole layers between amorphous silica and largely crystalline hafnia", "design": {"dopant": "Th", "codopant": "Mg", "share": 50}, "added_cations_1e14_per_cm2": {"Mg": 3.63, "Th": 3.63}, "method": "Learned potentials made this structure. NEP89 quenched the two films, and PET-MAD relaxed them, and then, with every mass set to 25 u, melted the middle of the stack at 5000 K, held it at 3200 K for 4.5 ps, cooled it to 1400 K in 9 ps and then to 100 K, and relaxed it. r²SCAN at 500 eV (PAW, Γ point, dipole correction) then relaxed it for up to 12 steps, towards 0.12 eV/Å. Atoms tagged 0 stayed where the potentials put them, and those tagged 2 moved as one body. The undoped stacks' and crystalline oxides' values were calculated beforehand in the DFT code, with the same PAW files. A threshold shift is the vacuum step of a blank, which is the same stack with a layer of HfO₂, less this stack's.", "check_against_measurements": "This method missed its check: for six elements, differences between mean shifts were 0.32 V off, where 0.25 was allowed and predicting no change gives 0.44. That supports a large change's direction, and not its size. The other quantities are unchecked. No measured shift was compared for Th.", "limits": "There is no silicon channel, gate metal or fixed charge, and the layer was put at the interface by hand. The potentials have no explicit long-range electrostatics. PET-MAD's energies favour large dipoles more than r²SCAN's do, so it probably exaggerates differences between layers. The slab's free faces can set its gap. The melt's height is fixed by an assumed volume for each oxide, which the added thickness mostly repeats.", "note": "This is one small glass. Its step scatters from glass to glass by 0.6 to 1.2 V, depending on the layer, so only the mean of many is a prediction. A state's shares are as the DFT code divides it among the atoms, and another division would give other shares.", "zero_of_the_shifts": "The blank only adds HfO₂ to HfO₂, which should shift nothing, yet its vacuum step lies 0.26 ± 0.05 V from that of the stack with no layer, for an unknown cause. So the zero of these shifts is unsure by about that much, and those from the blank were mostly more negative than the measured ones.", "threshold_shift_of_all_cells_V": {"mean": -0.279, "standard_error": 0.066, "cells": 128, "mean_from_the_stack_with_no_layer": -0.014}, "r2SCAN": {"vacuum_step_hafnia_less_silica_eV": -0.351, "slab_gap_eV": 4.295, "highest_filled_state_shares": {"O": 0.94, "Si": 0.0, "Hf": 0.04, "Th": 0.01, "Mg": 0.01}, "lowest_empty_state_shares": {"O": 0.64, "Si": 0.19, "Hf": 0.01, "Th": 0.15, "Mg": 0.01}, "threshold_shift_V": -1.51, "largest_force_left_eV_per_angstrom": 0.095, "dopants": {"Mg": {"effective_coordination_number": 4.66, "oxygen_bond_angstrom": 2.03, "share_of_its_oxygens_on_Si": 0.11, "share_of_its_oxygens_on_Hf": 0.89}, "Th": {"effective_coordination_number": 5.9, "oxygen_bond_angstrom": 2.343, "share_of_its_oxygens_on_Si": 0.45, "share_of_its_oxygens_on_Hf": 0.64}}, "Si_O_Si_bridges": 42, "oxygens_on_one_Si": 12, "O_O_bonds": 0}, "structure_from_the_learned_potentials": {"cell_angstrom": [10.5, 10.5, 29.0], "elements": "O O O O Si O Si O O O O O Si O O Si Si Si O Si Si O O O Si O Si O O Si O O O Si O O O O O Si Si O O Si O O O O O Si Si O O O O O O Si Si O Si O O O Si Si O O Si O O Si O Hf Hf O O O O O O O O O O O O Hf O O Hf Hf O O O Hf Hf O O Hf O Hf Hf O Hf Hf Hf Hf O O Hf O Hf O O O O O O O O O O Hf O O O O Hf Hf Hf Hf O O O O Hf O Hf O O Hf O O O O Th O O Mg Th O Mg O Th O O O Th Mg O O O Mg", "tags": "01001111001000010100011011110001001000001110110010001011111100011010110121211222221112211222122211121112112111222212111121112122211212222221211111111111111111111111", "positions_angstrom": [[7.958, 3.794, 7.797], [6.083, 8.474, 10.196], [5.118, 6.359, 5.496], [9.864, 5.05, 6.246], [2.918, 9.674, 9.721], [0.822, 2.842, 9.938], [3.072, 4.762, 10.974], [7.691, 0.373, 10.167], [9.252, 0.925, 7.948], [0.346, 1.408, 5.815], [3.125, 3.923, 9.561], [6.62, 9.999, 7.81], [1.799, 3.466, 8.759], [5.679, 4.941, 7.585], [5.818, 0.955, 5.638], [1.728, 7.56, 11.249], [1.825, 1.175, 6.492], [7.695, 0.366, 11.786], [1.164, 7.209, 6.703], [4.845, 2.131, 6.188], [5.746, 4.946, 5.953], [6.317, 3.692, 9.919], [7.368, 3.977, 15.021], [1.703, 10.051, 6.498], [0.88, 1.361, 10.591], [6.455, 10.148, 12.45], [8.445, 6.278, 12.243], [8.89, 6.933, 10.824], [5.318, 7.782, 7.826], [0.31, 5.913, 7.277], [3.46, 8.271, 6.152], [4.6, 5.3, 11.215], [8.858, 8.914, 8.977], [5.643, 9.071, 8.76], [3.002, 8.619, 11.007], [2.117, 8.838, 8.577], [7.311, 4.863, 5.488], [4.976, 3.59, 5.436], [1.847, 2.175, 7.78], [2.095, 8.552, 6.978], [9.637, 7.596, 9.574], [9.941, 2.191, 17.61], [4.993, 2.798, 14.973], [9.296, 1.217, 6.318], [2.189, 6.105, 10.755], [2.461, 3.919, 12.18], [4.357, 10.012, 9.077], [9.771, 6.56, 8.303], [7.037, 5.634, 11.66], [6.4, 3.652, 8.269], [5.002, 7.804, 6.226], [8.697, 2.614, 5.742], [0.523, 8.034, 10.3], [8.28, 0.032, 5.769], [10.256, 0.327, 10.133], [5.143, 5.446, 14.685], [10.454, 7.425, 15.081], [8.959, 0.008, 9.228], [5.843, 3.988, 14.342], [1.361, 7.594, 12.804], [6.719, 10.214, 6.173], [3.318, 1.574, 5.915], [5.481, 2.404, 7.698], [0.488, 1.634, 12.189], [9.552, 1.23, 12.922], [8.514, 4.124, 6.3], [2.267, 0.557, 10.296], [6.064, 8.851, 5.548], [6.003, 4.443, 11.336], [7.763, 7.368, 13.283], [1.253, 4.799, 8.01], [1.384, 7.204, 14.394], [6.312, 2.42, 21.74], [8.885, 9.498, 19.447], [7.776, 2.418, 23.133], [4.479, 7.805, 16.856], [10.211, 4.135, 19.716], [1.058, 5.921, 21.743], [1.059, 9.425, 21.74], [1.061, 2.424, 21.75], [9.034, 9.434, 21.542], [3.822, 7.674, 23.499], [7.681, 0.624, 19.152], [9.966, 4.153, 15.772], [8.209, 1.884, 12.216], [6.629, 4.166, 23.562], [3.786, 9.435, 21.544], [3.544, 2.236, 16.172], [2.525, 7.656, 19.787], [3.821, 4.172, 23.51], [5.198, 7.669, 22.033], [7.781, 5.918, 23.132], [7.734, 4.188, 19.719], [1.384, 7.673, 23.552], [9.037, 2.422, 21.551], [5.192, 0.671, 22.032], [6.163, 0.865, 17.62], [7.362, 7.999, 16.216], [4.929, 5.662, 17.812], [10.443, 0.674, 22.035], [4.529, 0.709, 19.846], [6.218, 7.452, 17.863], [3.925, 9.279, 19.365], [6.634, 7.669, 23.558], [3.615, 5.926, 19.414], [8.567, 2.511, 16.011], [7.781, 9.422, 23.129], [3.671, 2.595, 19.464], [2.264, 2.016, 18.029], [1.972, 2.232, 14.948], [2.531, 5.921, 23.129], [6.308, 9.42, 21.743], [2.529, 2.422, 23.137], [9.068, 4.173, 23.506], [2.429, 4.264, 19.5], [1.377, 0.671, 23.561], [10.207, 0.735, 19.926], [2.289, 9.612, 18.219], [10.117, 6.211, 17.78], [4.936, 2.543, 17.878], [9.068, 0.67, 23.507], [10.258, 7.677, 19.943], [4.924, 4.183, 19.953], [8.8, 5.906, 19.363], [6.626, 0.671, 23.558], [7.781, 7.775, 19.278], [3.819, 0.674, 23.506], [1.38, 4.175, 23.564], [10.446, 7.674, 22.03], [8.783, 2.462, 19.38], [3.671, 6.087, 16.055], [10.445, 4.17, 22.038], [10.174, 9.405, 17.942], [9.036, 5.924, 21.546], [9.073, 7.675, 23.499], [3.788, 5.919, 21.546], [2.53, 9.426, 23.127], [3.786, 2.426, 21.551], [5.193, 4.167, 22.037], [5.048, 7.528, 19.816], [6.31, 5.917, 21.747], [1.057, 7.883, 18.392], [2.251, 6.313, 17.671], [7.44, 2.695, 17.676], [4.492, 0.431, 16.366], [5.735, 9.486, 18.279], [8.658, 6.223, 15.603], [7.408, 0.705, 15.972], [9.467, 5.352, 13.059], [6.24, 4.194, 18.358], [0.988, 4.176, 17.714], [3.024, 4.188, 16.536], [0.824, 0.593, 18.224], [9.049, 10.207, 12.61], [5.677, 7.996, 12.314], [5.917, 3.616, 12.718], [7.517, 5.755, 17.663], [2.614, 7.917, 15.152], [0.936, 3.712, 13.801], [6.977, 9.501, 14.973], [1.895, 5.647, 14.608], [9.723, 1.821, 14.389], [5.269, 8.746, 14.226], [3.978, 9.205, 15.654]]}, "structure_after_r2SCAN": {"cell_angstrom": [10.5, 10.5, 29.0], "elements": "O O O O Si O Si O O O O O Si O O Si Si Si O Si Si O O O Si O Si O O Si O O O Si O O O O O Si Si O O Si O O O O O Si Si O O O O O O Si Si O Si O O O Si Si O O Si O O Si O Hf Hf O O O O O O O O O O O O Hf O O Hf Hf O O O Hf Hf O O Hf O Hf Hf O Hf Hf Hf Hf O O Hf O Hf O O O O O O O O O O Hf O O O O Hf Hf Hf Hf O O O O Hf O Hf O O Hf O O O O Th O O Mg Th O Mg O Th O O O Th Mg O O O Mg", "tags": "01001111001000010100011011110001001000001110110010001011111100011010110121211222221112211222122211121112112111222212111121112122211212222221211111111111111111111111", "positions_angstrom": [[7.958, 3.794, 7.797], [6.09, 8.488, 10.191], [5.118, 6.359, 5.496], [9.864, 5.05, 6.246], [2.924, 9.678, 9.713], [0.822, 2.846, 9.928], [3.106, 4.77, 10.924], [7.704, 0.337, 10.209], [9.252, 0.925, 7.948], [0.346, 1.408, 5.815], [3.146, 3.933, 9.508], [6.62, 9.999, 7.81], [1.799, 3.466, 8.759], [5.679, 4.941, 7.585], [5.818, 0.955, 5.638], [1.73, 7.571, 11.183], [1.825, 1.175, 6.492], [7.769, 0.249, 11.831], [1.164, 7.209, 6.703], [4.845, 2.131, 6.188], [5.746, 4.946, 5.953], [6.304, 3.616, 9.882], [7.33, 4.038, 14.831], [1.703, 10.051, 6.498], [0.897, 1.351, 10.562], [6.609, 9.987, 12.602], [8.464, 6.201, 12.128], [8.894, 6.955, 10.778], [5.318, 7.782, 7.826], [0.31, 5.913, 7.277], [3.46, 8.271, 6.152], [4.636, 5.334, 11.116], [8.858, 8.914, 8.977], [5.643, 9.071, 8.76], [3.018, 8.606, 10.967], [2.117, 8.838, 8.577], [7.311, 4.863, 5.488], [4.976, 3.59, 5.436], [1.847, 2.175, 7.78], [2.095, 8.552, 6.978], [9.641, 7.609, 9.545], [9.897, 2.227, 17.352], [4.982, 2.826, 14.807], [9.296, 1.217, 6.318], [2.201, 6.104, 10.734], [2.543, 3.893, 12.111], [4.357, 10.012, 9.077], [9.771, 6.56, 8.303], [7.08, 5.57, 11.5], [6.4, 3.652, 8.269], [5.002, 7.804, 6.226], [8.697, 2.614, 5.742], [0.541, 8.034, 10.224], [8.28, 0.032, 5.769], [10.298, 0.314, 10.071], [5.089, 5.501, 14.412], [10.383, 7.508, 14.943], [8.957, 0.004, 9.234], [5.806, 4.028, 14.184], [1.299, 7.7, 12.705], [6.719, 10.214, 6.173], [3.318, 1.574, 5.915], [5.481, 2.404, 7.698], [0.518, 1.6, 12.147], [9.634, 1.112, 12.917], [8.514, 4.124, 6.3], [2.294, 0.568, 10.276], [6.064, 8.851, 5.548], [6.004, 4.419, 11.249], [7.752, 7.218, 13.2], [1.253, 4.799, 8.01], [1.3, 7.262, 14.27], [6.305, 2.454, 21.414], [8.842, 9.539, 19.14], [7.77, 2.451, 22.807], [4.259, 7.948, 16.921], [10.188, 4.172, 19.428], [1.052, 5.954, 21.418], [1.053, 9.458, 21.414], [1.055, 2.457, 21.424], [9.028, 9.467, 21.217], [3.816, 7.708, 23.173], [7.654, 0.691, 18.932], [9.929, 4.176, 15.527], [8.247, 1.768, 12.286], [6.622, 4.2, 23.236], [3.779, 9.468, 21.218], [3.492, 2.256, 15.942], [2.497, 7.719, 19.441], [3.815, 4.206, 23.184], [5.192, 7.702, 21.708], [7.775, 5.951, 22.806], [7.7, 4.232, 19.451], [1.378, 7.707, 23.226], [9.031, 2.455, 21.225], [5.186, 0.704, 21.706], [6.115, 0.939, 17.43], [7.224, 8.026, 15.931], [4.895, 5.697, 17.467], [10.436, 0.707, 21.709], [4.523, 0.733, 19.448], [6.193, 7.512, 17.618], [3.91, 9.278, 18.939], [6.628, 7.702, 23.232], [3.586, 5.982, 19.115], [8.514, 2.518, 15.793], [7.775, 9.456, 22.803], [3.636, 2.642, 19.173], [2.22, 2.07, 17.758], [1.934, 2.19, 14.73], [2.525, 5.954, 22.803], [6.302, 9.453, 21.418], [2.523, 2.455, 22.812], [9.062, 4.206, 23.18], [2.415, 4.314, 19.21], [1.371, 0.704, 23.236], [10.194, 0.75, 19.608], [2.213, 9.674, 17.874], [10.058, 6.222, 17.497], [4.888, 2.636, 17.599], [9.062, 0.704, 23.182], [10.247, 7.733, 19.618], [4.904, 4.239, 19.637], [8.762, 5.935, 19.093], [6.619, 0.704, 23.232], [7.757, 7.796, 19.003], [3.813, 0.707, 23.18], [1.374, 4.208, 23.238], [10.44, 7.707, 21.705], [8.748, 2.498, 19.114], [3.6, 6.143, 15.854], [10.439, 4.204, 21.712], [10.094, 9.427, 17.61], [9.029, 5.957, 21.221], [9.067, 7.708, 23.174], [3.782, 5.952, 21.22], [2.524, 9.459, 22.802], [3.78, 2.459, 21.226], [5.187, 4.2, 21.712], [5.034, 7.55, 19.53], [6.303, 5.95, 21.421], [1.011, 7.932, 18.06], [2.174, 6.296, 17.405], [7.392, 2.735, 17.443], [4.461, 0.459, 16.172], [5.839, 9.526, 18.013], [8.604, 6.254, 15.435], [7.334, 0.761, 15.757], [9.532, 5.27, 12.86], [6.203, 4.243, 18.072], [0.945, 4.2, 17.466], [2.961, 4.232, 16.207], [0.762, 0.627, 17.886], [9.192, 10.097, 12.508], [5.651, 7.832, 12.287], [5.9, 3.575, 12.59], [7.46, 5.789, 17.401], [2.515, 7.954, 15.064], [0.897, 3.735, 13.657], [6.78, 9.614, 14.754], [1.825, 5.714, 14.393], [9.792, 1.678, 14.382], [5.073, 8.661, 14.116], [3.831, 9.255, 15.558]]}, "run_times": ["melt and quench of 2 cells with the learned potential PET-MAD, 64 runs (164 atoms): 2,047 to 6,307 s each on 4 vCPUs (AMD EPYC, Intel Xeon).", "r²SCAN relaxation, 128 runs (164 atoms): 174 to 1,179 s each on 16 vCPUs (AMD EPYC, Intel Xeon).", "HSE06 single point, 4 runs (164 atoms): 700 to 747 s each on 16 vCPUs (AMD EPYC)."]}